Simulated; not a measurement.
{"defect": "C in place of O", "place": "10.6 Å from the electrode's outer plane at interface 1 and 1.6 Å from the boundary between the oxides, in the amorphous HfO₂", "stack": "amorphous HfO₂ and amorphous SiO₂ between TiN(001) electrodes with 1.7 more O per nm²", "series": ["C in place of O, in a stack of amorphous HfO₂ and amorphous SiO₂ between TiN(001) electrodes with 1.7 more O per nm², by its depth", "Impurities in place of O beside the boundary between the oxides, in the film of interface 1, in a stack of amorphous HfO₂ and amorphous SiO₂ between TiN(001) electrodes with 1.7 more O per nm², by the element"], "model": "The clean cell has 311 atoms and an area of 116 Å², with sides of 10.8 and 10.8 Å. It repeats the electrode and the oxide with no vacuum, so it's a shorted capacitor with two interfaces, whose outer planes of metal are 23.0 Å apart. The amorphous HfO₂ lies at interface 1 and reaches 12.2 Å from it, and the amorphous SiO₂ at interface 2. The electrode is 5 atomic planes of rock-salt TiN(001). It has r²SCAN's lattice. The oxide has 2 O atoms beyond its formula for each interface. So thin a glass lies partly in layers along the electrodes. The clean stack has fields of its own, which a charged defect feels: its bands fall towards the boundary between the oxides from both sides, by about 1.2 eV through the SiO₂. The learned potential PET-MAD melted the oxide and cooled it over 19 ps to its bulk's density, with springs that kept the electrode whole, the silica fully bonded and the layers from mixing. r²SCAN took the lowest of 3 such stacks, tried 56 local disturbances on it (none of the last round lowered it by over 0.06 eV), and relaxed its atoms and period. It is one model, and a real interface has many structures. A barrier comes from a straight line through the oxide's inner potentials, extended towards the metal, though in a glass they can bend. ", "method": "Plane-wave PAW DFT, with waves that fade out about a cutoff of 510 eV and end at 561, a shifted 2×2×1 k-mesh and 0.2 eV of Gaussian smearing, extrapolated to none. The meta-GGA r²SCAN and the screened hybrid HSE06 each relaxed all the atoms, and the meta-GGA LAK is a single point on r²SCAN's structures. Each functional's last run had a search for lower electronic states, and a free spin unless a note says otherwise. A hybrid gives the oxide the widest gap of these, and is the least suited to the metal. The learned potential PET-MAD relaxed 28 starts at this site. r²SCAN relaxed 4 of the resulting forms, and then the lowest with its ions moved as for a higher and a lower charge. HSE06 began from r²SCAN's lowest, from any near rival of another charge, and with those moves if a level lay near the Fermi level. Before r²SCAN's lowest form was chosen, another learned potential relaxed 64 distortions of the best so far, which gave no new form to try. The lattice is the clean stack's. Every formation energy includes r²SCAN's step to a 4×4×1 mesh, which is +0.01 eV. The oxide's band edges are its bulk's in the same functional, lined up by the potential at its inner atoms. A glass's lie in the tails of its bands. The cell is neutral, so any charge on the defect comes from the electrodes, whose Fermi level sets it. Every value is for this cell's 8.6 × 10¹³ defects per cm², with no correction to a lone defect. Inside the oxide that density favours smaller charges, lowers a positive defect's levels and raises a negative one's. No value has vibrations or temperature.", "known_errors": "Against 10 measured barriers for electrons, in stacks with stoichiometric interfaces, HSE06 was 1.34 eV off on average (42% of their size), mostly too low. That failed our check, as it did no better between like cases than predicting no change. Against 8 measured barriers for electrons, in stacks with oxidised interfaces, HSE06 was 0.80 eV off on average (25% of their size), mostly too low. That failed our check, as it did no better between like cases than predicting no change. A defect's shift of the barrier had the measured sign in 9 of 9 cases in HSE06, as a median over sites, though 7 of those medians were under 0.1 eV. No formation energy or size of a shift was checked. Where this model's barriers differ from a real gate's, a defect inside the oxide can take another charge there, and its energy differs by about its charge times that. In r²SCAN, doubling the cell's area (at one k-point) lowered the formation energies of charged defects inside the oxide by 0.07 to 0.21 eV in HfO₂ (four cases, averaging 3.5% of their mean size) and by 0.4 to 0.5 eV in SiO₂ (three, 23%). It moved two in amorphous Al₂O₃ by −0.1 and +0.7 eV, the second of which had rebuilt the small cell's glass, and two at an interface by up to 0.06 eV. A harder search, from other random starts, agreed within 0.02 eV in 22 of 23 sampled cases, and lowered one O vacancy in a glass by 1.4 eV (23%). Both used only PET-MAD. Further starts from another learned potential lowered 5 of 50 cases by over 0.1 eV, by a median of 0.4 eV (19%) and up to 4.8, and the method says whether this case had those. No search annealed, so a lower form can still be missed, above all in a glass.", "notes": ["In HSE06 and r²SCAN the bonding also changed over 5 Å from the defect (13 bonds), which is particular to this model, and the bands' shifts include that dipole. Atoms there moved by up to 0.7 Å, so in another cell the energy could differ by half an eV or more.", "By a continuum model that is good to about a factor of two, with a charge of −2 its periodic copies raise the formation energy by roughly 0.6 eV, against a lone defect's between the same electrodes."], "conventions": "A formation energy exchanges atoms with graphite and O₂ molecules. A solid element has its r²SCAN structure and no spin. Edges and peaks count from the Fermi level, and the near atoms' places from the defect, with z rising through the oxide from interface 1 to 2. The barrier runs from the Fermi level to the oxide's conduction edge, and HSE06's is for its own relaxed stack. The bands' shift fades towards a far electrode because the two are shorted. A peak is one in the density of Kohn–Sham states on the oxide's atoms near the defect, between −5 and +2.8 eV, and isn't a charge transition level. An orbital of both spins that lay wholly on those atoms would count as two states. The defect's charge state counts from the clean site, and is inferred from the count of electrons, the spin and the electrode's gain of Bader electrons, where those agree. Other charge states are given if they were found within 0.7 eV in r²SCAN, or 0.35 in HSE06. The electrode's gain is a tenth to four fifths of the charge, since the oxide's polarisation offsets part of it, and its outer layer can take part.", "the_site_in_the_clean_stack_in_r²SCAN": [{"atom": "O146", "bonds_angstrom": ["Hf 2.04", "Hf 2.19", "Hf 2.27"], "bader_charge": -1.37}], "formation_energy_eV": {"HSE06": 5.23, "LAK": 5.25, "r²SCAN": 5.36}, "inferred_charge_state": {"HSE06": "−2", "LAK": "−2", "r²SCAN": "−2"}, "agreement_of_the_functionals": {"formation_energy": "the same sign in all, with a spread of 0.13 eV, or 2% of its mean size"}, "relaxed_structure": {"HSE06": {"bonds_angstrom": {"C312": {"Hf190": 2.1, "Hf182": 2.12, "Hf147": 2.14}}, "new_bonds_between_host_atoms_angstrom": {"Hf136–O194": 2.07, "Hf136–O197": 2.53, "Hf137–O178": 2.37, "Hf148–O198": 2.45, "O150–Hf220": 2.53, "O154–Hf218": 2.5, "O166–Hf205": 2.55, "O179–Hf199": 2.17, "Hf200–O202": 2.41}, "broken_bonds_angstrom": {"N111–Hf199": 3.3, "Hf133–O141": 3.26, "Hf136–O142": 3.74, "Hf136–O179": 3.31, "Hf149–O198": 3.24, "O183–Hf200": 3.24, "O192–Hf204": 3.15, "O203–Hf227": 3.36}, "largest_move_of_a_host_atom_angstrom": {"within 5 Å": 0.68, "beyond": 0.72}, "near_atoms_angstrom": {"C312": [0.0, 0.0, 0.0], "Hf190": [-0.61, -1.65], "Hf182": [-0.39, -0.74, -1.95], "Hf147": [1.24, 1.66, -0.56], "O207": [-0.47, -2.64, -0.74], "O171": [1.29, 0.61, -2.45], "O135": [-2.44, -0.83, -1.52], "O169": [0.07, 2.87, 1.03], "O153": [-2.28, 1.79, -1.03], "Hf228": [-3.16, 0.27, -0.02], "O139": [2.3, 1.76], "O198": [-0.09, 2.86, -1.61], "O167": [-2.74, -1.03, 1.55], "O144": [1.49, -1.98, -2.23], "O291": [-0.65, -1.34, 3.08], "O263": [1.13, -2.87, 1.53], "O138": [-2.54, 1.78, 1.51]}}, "r²SCAN": {"bonds_angstrom": {"C312": {"Hf190": 2.1, "Hf182": 2.12, "Hf147": 2.14}}, "new_bonds_between_host_atoms_angstrom": {"Hf136–O197": 2.51, "Hf137–O178": 2.37, "Hf148–O198": 2.49, "O150–Hf220": 2.51, "O154–Hf218": 2.51, "O166–Hf205": 2.57, "O179–Hf199": 2.17, "Hf200–O202": 2.37}, "broken_bonds_angstrom": {"N111–Hf199": 3.3, "Hf133–O141": 3.24, "Hf136–O142": 3.79, "Hf136–O179": 3.27, "Hf149–O198": 3.2, "O183–Hf200": 3.26, "O192–Hf204": 3.14, "O203–Hf227": 3.38}, "largest_move_of_a_host_atom_angstrom": {"within 5 Å": 0.67, "beyond": 0.75}}}, "other_minima_without_the_electronic_search": {"r²SCAN": [{"eV_higher": 3.09, "bonded_to": "three Hf and one O"}]}, "electrons": {"HSE06": {"oxide_edges_nearest_the_defect_in_the_clean_stack_eV": {"valence": -4.42}, "those_edges_as_the_layer_of_defects_shifts_them_eV": {"valence": -4.06, "conduction": 1.49}, "peaks_that_it_adds_in_that_gap": [{"eV": -2.74, "state": "filled", "states_on_the_near_atoms": 1.8, "mostly_on": ["C312", "Hf190", "Hf147"]}, {"eV": -2.14, "state": "filled", "states_on_the_near_atoms": 3.7, "mostly_on": ["C312"]}], "bader_electrons_gained_by_the_electrode": -0.96, "bader_charges": {"C312": -1.94, "Hf190": 2.55, "Hf182": 2.57, "Hf147": 2.59}, "their_changes_from_the_clean_stack": {"Hf190": -0.21, "Hf182": -0.19, "Hf147": -0.18}, "spin_on_the_near_atoms_muB": 0.0, "shift_of_the_oxide's_bands_eV_by_distance_from_that_interface": {"5 Å": 0.35, "7 Å": 0.4, "11 Å": 0.37, "15 Å": 0.41, "19 Å": 0.14}}, "LAK": {"oxide_edges_nearest_the_defect_in_the_clean_stack_eV": {"valence": -3.78, "conduction": 0.8}, "those_edges_as_the_layer_of_defects_shifts_them_eV": {"valence": -3.33, "conduction": 1.26}, "peaks_that_it_adds_in_that_gap": [{"eV": -2.27, "state": "filled", "states_on_the_near_atoms": 1.8, "mostly_on": ["C312", "Hf190", "Hf147"]}, {"eV": -1.72, "state": "filled", "states_on_the_near_atoms": 3.6, "mostly_on": ["C312"]}], "bader_electrons_gained_by_the_electrode": -0.96, "bader_charges": {"C312": -1.98, "Hf190": 2.57, "Hf182": 2.58, "Hf147": 2.61}, "their_changes_from_the_clean_stack": {"Hf190": -0.2, "Hf182": -0.18, "Hf147": -0.17}, "spin_on_the_near_atoms_muB": 0.0, "shift_of_the_oxide's_bands_eV_by_distance_from_that_interface": {"5 Å": 0.39, "7 Å": 0.46, "11 Å": 0.47, "15 Å": 0.46, "19 Å": 0.16}}, "r²SCAN": {"oxide_edges_nearest_the_defect_in_the_clean_stack_eV": {"valence": -3.65, "conduction": 0.8}, "those_edges_as_the_layer_of_defects_shifts_them_eV": {"valence": -3.2, "conduction": 1.24}, "peaks_that_it_adds_in_that_gap": [{"eV": -2.13, "state": "filled", "states_on_the_near_atoms": 1.8, "mostly_on": ["C312", "Hf190", "Hf147"]}, {"eV": -1.62, "state": "filled", "states_on_the_near_atoms": 3.6, "mostly_on": ["C312"]}], "bader_electrons_gained_by_the_electrode": -0.94, "bader_charges": {"C312": -1.9, "Hf190": 2.51, "Hf182": 2.53, "Hf147": 2.54}, "their_changes_from_the_clean_stack": {"Hf190": -0.21, "Hf182": -0.19, "Hf147": -0.18}, "spin_on_the_near_atoms_muB": 0.0, "shift_of_the_oxide's_bands_eV_by_distance_from_that_interface": {"5 Å": 0.38, "7 Å": 0.44, "11 Å": 0.46, "15 Å": 0.45, "19 Å": 0.16}}}, "run_times": ["search of the defect's forms with the learned potential PET-MAD (311 atoms): 586 s on 16 vCPUs (AMD EPYC).", "relaxation with r²SCAN, 2 runs (311 atoms): 142 to 1,758 s each on 16 vCPUs (AMD EPYC, AMD EPYC 9755).", "single point with r²SCAN, 4 runs (311 atoms): 472 to 2,163 s each on 32 vCPUs (AMD EPYC, AMD EPYC 9755).", "relaxation with r²SCAN, 6 runs (311 atoms): 844 to 3,743 s each on 32 vCPUs (AMD EPYC, AMD EPYC 9755, Intel Xeon).", "relaxations with a learned potential, and not DFT (311 atoms): 8 s on one shared H100.", "single point with HSE06, 2 runs (311 atoms): 339 to 344 s each on one H100.", "relaxation with HSE06, 2 runs (311 atoms): 52 to 56 s each on one H100.", "single point with HSE06 (311 atoms): 262 s on one H200.", "relaxation with HSE06 (311 atoms): 2,022 s on 60 vCPUs (AMD EPYC).", "run in the DFT code that needed a larger machine (311 atoms): 1,269 s on 60 vCPUs (AMD EPYC).", "single point with LAK, 2 runs (311 atoms): 738 to 2,534 s each on 32 vCPUs (AMD EPYC, AMD EPYC 9755)."]}